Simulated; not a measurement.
{"step": "TiF4* + AlI3* → AlFI3* + TiF3*", "face": "γ-TiAl(110)", "about": "Part of a network of reactions for the thermal atomic layer deposition of TiAl on itself. The slab was cut from the crystal at rev-vdW-DF2's lattice (a = 2.808, c = 4.064 Å), and is 8.4 Å thick, with its lowest 57% of atoms held and Al outermost. Its indices are those of the usual four-atom cell, whose a is √2 times that one. In rev-vdW-DF2 it had the lowest surface energy, by only 1 to 3%, of 8 endings of 5 low-index faces that aren't polar, each in its smallest cell, at chemical potentials midway between those of the film's equilibria with its two neighbouring solids. In rev-vdW-DF2's tests of this slab with Cl, CO and an adatom, a finer k-mesh than the energies' moved an energy of adsorption by up to 0.02 eV (1.3%), a wider cell (where the site was the same) by 0.02 eV (1.4%), and more held layers by 0.09 eV (6.0%), where the percentages are of those energies' mean size. The film is taken to be this form of the crystal, though it may grow in another, or be amorphous. The clean slab has no moment in rev-vdW-DF2, but r²SCAN+rVV10 has a magnetic state that is 5 meV an atom lower, which isn't used.", "method": "Plane-wave PAW DFT in our DFT code. rev-vdW-DF2 made the structures and vibrations, from starts that learned potentials proposed, and r²SCAN+rVV10, optB88-vdW and RPBE are single points on those structures. optB88-vdW is close kin to rev-vdW-DF2, so their agreement shows little, and RPBE has no dispersion, so it binds large fragments too weakly. A star marks what is adsorbed. Each fragment is alone in its cell on a clean face, where a film that grows is crowded and rough. Energies are electronic, with no zero-point energy unless they say so. The slab is Al48Ti36, with its lowest 48 atoms held, in a cell of 1.37 nm² by 25 Å, with a dipole correction. Its k-mesh is 2×2 shifted for structures and 3×3 for energies, which are extrapolated from a Gaussian smearing of 0.2 eV. Each energy had a search for lower electronic states. rev-vdW-DF2's also tested for a magnet, and the other methods have spin only where it found one. Wavenumbers are with the slab held still, so by the reduced mass the stretch of a bond to one of its atoms is too low, by up to about half where that atom is much the lighter. Reactants and products are each at their lowest found, and apart, from runs that aren't among those timed here. For a metal complex that any cycle doses, a whole silane, H2, O2, O3 and N2O, that is only among the forms in which it lands from the gas. Atoms count as bonded within 1.22 times the sum of their covalent radii plus 0.1 Å, and hollows of different stacking aren't told apart.", "search": "The learned potential PET-MAD began 36 scans and 80 guesses with the bonds half made, and refined the lowest, which it also tried at 24 other places. Another learned potential climbed from 32 copies of the lowest tops. DFT tried 3 of the lowest paths, and a lower one may exist. Moves between sites and conformers are taken to be faster than the step. One calculator jumped between all these structures, which is the likely cause of any warning on its trajectory's energy.", "known_errors": ["Against 15 barriers of small molecules on Ru, Rh, Ir and NiAl, derived from measurements (three are those of functionals that match molecular beams, one of them RPBE), the mean absolute error was 0.41 eV (46% of the mean size) in rev-vdW-DF2, 0.50 (55%) in r²SCAN+rVV10, 0.35 (39%) in optB88-vdW and 0.16 (18%) in RPBE. On average rev-vdW-DF2 put the 7 from the gas 0.56 eV (77%) too low, the 5 splittings on the surface 0.29 eV (31%) too low and the 3 recombinations 0.28 eV (22%) too high. In rev-vdW-DF2, 29 differences between them of over 0.2 eV (0.87 on average) were 58% off, and 86% had the right sign. So rev-vdW-DF2 missed our pass mark (0.2 eV and 25%, with differences under 50% off and 85% right in sign). RPBE met it. Trends between faces are barely tested. No measured case had a halogen, a precursor or a large ligand, or was on Mo or a silicide.", "In all 26 whole reactions that were checked against tabulated enthalpies (of metal halides, carbonyls and RuO₄), all four methods put the way from the gaseous precursor to the film too far uphill, by a mean 1.6 to 1.9 eV a molecule (47% to 57% of the mean size). Their spread doesn't show this error, and how it's shared among the steps is unknown.", "A random 162 steps were searched again on PET-MAD alone, about three times as hard and from another seed. In rev-vdW-DF2 its top was over 0.1 eV lower (about 14% of a typical barrier) in 24, and that much higher in 11. Only 10 of the lower ones were converged saddles that lead to the products, and those were at most 0.5 eV lower.", "As a test of the program alone, VASP made r²SCAN+rVV10 single points on the same structures for 1099 steps of smaller fragments without spin. Its barriers differed from our DFT code's by a mean 0.004 eV (0.6% of their mean size), and by at most 0.03."], "outcome": "The top is a saddle that was converged on DFT's forces, with a negative curvature along its mode. DFT relaxations from its two sides gave the structures before and after it. Those could stop at 0.05 eV/Å, so either may be a shelf and no true minimum.", "rates": {"about": "By transition-state theory, at kT/h over the highest in free energy of the top and the two sides, with no tunnelling, diffusion or count of equivalent paths. Where two fragments meet, a constant is per site, and is to be multiplied by both coverages. The adsorbate's atoms vibrate harmonically on a rigid slab, with imaginary modes and those under 50 cm⁻¹ raised to that, which understates the entropy of what is loosely bound.", "°C": [200, 300, 400], "backward": {"rev-vdW-DF2_zero_point_change_to_the_top_eV": -0.02, "rev-vdW-DF2_prefactor_over_the_top_at_300_°C_per_s": "2.3e+12", "log10_rate_constant_per_s": {"rev-vdW-DF2": [1.6, 3.5, 4.8], "r²SCAN+rVV10": [0.4, 2.5, 4.0], "optB88-vdW": [1.7, 3.6, 4.9], "RPBE": [-3.9, -1.0, 1.0], "range": [5.6, 4.6, 3.9], "range_without_RPBE": [1.3, 1.1, 0.9]}}}, "in_rev-vdW-DF2": {"apart": {"TiF4*": "Ti to 4 Al and 1 Ti; F to 1 Al (×4)", "AlFI3*": "F to 1 Al; I to 1 Al (×2)", "TiF3*": "Ti to 4 Al and 1 Ti; F to 1 Al (×3)"}, "along_the_path": {"before": {"eV_against_the_top_on_the_structures_mesh": -0.13, "parting_Ti1–F5_Å": 2.12, "forming_F5–Al6_Å": 2.91, "bonded": "Ti to 4 Al and 2 Ti; F to 1 Al (×3); F to 1 Ti; Al to 1 Al; I to 1 Al (×2)"}, "top": {"eV_against_the_top_on_the_structures_mesh": 0.0, "parting_Ti1–F5_Å": 2.63, "forming_F5–Al6_Å": 2.33, "bonded": "Ti to 4 Al and 2 Ti; F to 1 Al (×3); F to 1 Ti; Al to 1 Al; I to 1 Al (×2)"}, "after": {"eV_against_the_top_on_the_structures_mesh": -0.65, "parting_Ti1–F5_Å": 3.6, "forming_F5–Al6_Å": 1.87, "bonded": "Ti to 4 Al and 1 Ti; F to 1 Al (×4); Al to 2 Al; I to 1 Al (×2)"}}, "at_the_top": {"bonds_to_the_slab_Å": {"Ti1–Ti(s)": [2.71, 3.2], "Ti1–Al(s)": [2.84, 2.95, 2.96, 3.0], "F2–Al(s)": [1.82], "F3–Ti(s)": [2.08], "F4–Al(s)": [1.79], "F5–Al(s)": [1.76], "Al6–Al(s)": [2.61], "I8–Al(s)": [3.16], "I9–Al(s)": [2.77]}, "own_bonds_Å": {"Ti1–F2": 2.07, "Ti1–F3": 1.99, "Ti1–F4": 2.12, "Ti1–Al6": 3.03, "F5–Al6": 2.33, "Ti1–I7": 3.05, "Al6–I7": 2.6, "Al6–I8": 2.63, "Al6–I9": 2.79}, "bader_charge_e": -2.95, "bader_charges_e": {"Ti1": 1.26, "F2": -0.87, "F3": -0.76, "F4": -0.86, "F5": -0.93, "Al6": 1.21, "I7": -0.62, "I8": -0.67, "I9": -0.7}, "work_function_eV": {"clean": 4.29, "with_it": 4.98}, "d_band_centre_of_the_bonded_atoms_when_clean_eV": 1.13, "largest_move_of_a_slab_atom_Å": 0.57, "wavenumbers_cm-1": "74i 21 29 40 50 54 66 74 88 99 118 137 149 154 180 207 232 255 279 297 309 317 330 391 418 446 459", "structure_Å": "Ti1 0.00 0.00 1.38; F2 -1.26 1.59 1.78; F3 0.28 -1.97 1.26; F4 -1.88 -0.86 1.86; F5 2.45 -0.78 1.93; Al6 2.39 1.46 2.53; I7 0.74 0.50 4.29; I8 4.96 1.36 3.07; I9 1.97 4.20 2.92; Ti(s) 0.13 -2.37 -0.77; Ti(s) -0.05 0.28 -1.32; Al(s) 2.56 -1.04 0.19; Al(s) -2.32 -1.06 0.14; Al(s) 1.98 1.69 -0.03; Al(s) -2.00 1.78 0.13; Al(s) 6.03 1.78 0.13; Al(s) 2.02 4.50 0.16"}}, "notes": ["AlI3* has no energy, as it relaxed to AlI2* + I*."], "doubts": ["Some of these results are doubtful; see the notes after them."], "notes_on_the_results": {"doubts": ["TiF3* has a moment, but r²SCAN+rVV10 would make the whole slab a magnet. So that method ran without spin, and its energy includes rev-vdW-DF2's change with spin, of -0.01 eV.", "TiF3* has a moment in RPBE that differs from rev-vdW-DF2's by over 2 μB, so that energy may include the slab's own magnetism."]}, "run_times": ["a search for a fragment's poses with the learned potential PET-MAD (89 atoms): 943 s on 16 vCPUs (AMD EPYC).", "a search for a step's saddles with the learned potential PET-MAD (93 atoms): 3,782 s on 16 vCPUs (AMD EPYC).", "rev-vdW-DF2 search for a saddle and its ends in our DFT code, with the learned potential PET-MAD choosing the steps, 2 runs (93 atoms): 451 to 722 s each on 16 vCPUs (AMD EPYC).", "rev-vdW-DF2 relaxation of a slab in our DFT code (84 atoms): 24 s on 16 vCPUs (AMD EPYC).", "rev-vdW-DF2 single point on a slab in our DFT code, with a search for lower electronic states, 3 runs (84 to 93 atoms): 22 to 349 s each on 16 vCPUs (AMD EPYC).", "r²SCAN+rVV10 single point on a slab in our DFT code, with a search for lower electronic states, 2 runs (84 to 93 atoms): 85 to 155 s each on 16 vCPUs (AMD EPYC).", "optB88-vdW single point on a slab in our DFT code, with a search for lower electronic states, 2 runs (84 to 93 atoms): 35 to 113 s each on 16 vCPUs (AMD EPYC).", "RPBE single point on a slab in our DFT code, with a search for lower electronic states, 2 runs (84 to 93 atoms): 26 to 60 s each on 16 vCPUs (AMD EPYC).", "searches for saddles and their ends with a learned potential, and not DFT (93 atoms): 10 s on one shared H100.", "rev-vdW-DF2 force constants of an adsorbate by finite differences in our DFT code, 2 runs (93 atoms): 392 to 528 s each on 16 vCPUs (AMD EPYC)."]}